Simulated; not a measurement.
{"formula": "BaCdP2O7", "space_group": "P-1", "property": "elastic stiffness", "method": {"name": "r²SCAN, from the stresses under strains of about 1% with the atoms relaxed, at 0 K", "program": "dft", "known_error": "In our tests of r²SCAN on semiconductors and insulators without moments, the bulk modulus was typically 6% from the measured one (167 crystals), and the shear modulus 4%, mostly too high (57)."}, "notes": ["The constants are the independent ones, in Voigt's notation, with x along a and y in the plane of a and b.", "The first three moduli are a polycrystal's, as Hill's means of Reuss's and Voigt's bounds, and they give the sound speeds and the Debye temperature. The hydrostatic bulk modulus is a single crystal's, in the limit of zero pressure. The minimum conductivity is Cahill's estimate of what vibrations alone would carry in the same solid fully disordered, at high temperature, and isn't the crystal's.", "An elastically stable crystal can still have unstable vibrations.", "The remaining notes are on the crystal's structure and ground state.", "The gap in r²SCAN is typically 20 to 30% too narrow, by our tests."], "structure": {"cell": {"a": 5.667, "b": 7.049, "c": 7.655, "alpha": 78.61, "beta": 89.62, "gamma": 86.54}, "sites": [["Ba", "2i", 0.2352, 0.2356, 0.4365], ["Cd", "2i", 0.2116, 0.3471, 0.9008], ["P", "2i", 0.2797, 0.8337, 0.9052], ["P", "2i", 0.2811, 0.7315, 0.2991], ["O", "2i", 0.0657, 0.6082, 0.3141], ["O", "2i", 0.0893, 0.689, 0.892], ["O", "2i", 0.2308, 0.0313, 0.7904], ["O", "2i", 0.2674, 0.8735, 0.1068], ["O", "2i", 0.2739, 0.8584, 0.4371], ["O", "2i", 0.4755, 0.26, 0.1183], ["O", "2i", 0.4913, 0.3972, 0.6906]], "relaxed_in": "r²SCAN", "starting_structure": "a measured one from the Crystallography Open Database"}, "values": {"bulk_modulus_GPa": 73.4, "shear_modulus_GPa": 29.4, "young_modulus_GPa": 77.9, "poisson_ratio": 0.32, "elastically_stable": true, "elastic_constants_GPa": {"C11": 153, "C12": 54.1, "C13": 46.3, "C22": 125, "C23": 40.7, "C33": 116, "C44": 25.9, "C55": 27.4, "C66": 21.0, "C14": 2.2, "C15": -4.2, "C16": -6.4, "C24": -3.3, "C25": 8.5, "C26": -4.7, "C34": -4.8, "C35": -12.8, "C36": -5.2, "C45": -2.6, "C46": 3.2, "C56": 2.3}, "density_g_per_cm3": 4.7, "hydrostatic_bulk_modulus_GPa": 71.6, "bulk_modulus_bounds_GPa": [71.6, 75.1], "shear_modulus_bounds_GPa": [27.1, 31.7], "universal_anisotropy_index": 0.89, "bulk_over_shear_modulus": 2.49, "young_moduli_along_x_y_z_GPa": [120, 93.0, 88.2], "linear_compressibilities_along_x_y_z_per_TPa": [3.2, 4.69, 6.06], "longitudinal_sound_speed_km_per_s": 4.89, "transverse_sound_speed_km_per_s": 2.5, "mean_sound_speed_km_per_s": 2.8, "debye_temperature_K": 350, "minimum_lattice_thermal_conductivity_W_per_m_K": 0.97}, "ground_state": {"method": "r²SCAN", "program": "dft", "energy_above_hull_meV_per_atom": 0, "magnetic_order": "none"}, "run_times": {"this_property": ["r²SCAN relaxation in a fixed cell for the elastic constants, 13 runs (22 atoms, 64 k-points): from 13 s (2 steps) to 71 s (7 steps) on 16 vCPUs (AMD EPYC), summing to 7.4 min."]}}